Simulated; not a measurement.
{"formula": "Ba3Mg7Sn4", "space_group": "C2/m", "property": "electric field gradients and quadrupole couplings", "method": {"name": "r²SCAN", "program": "dft", "known_error": "In our tests on 74 crystals, 83 quadrupole couplings of various elements lay typically 10% from the measured ones, and within 25% four times in five, though small ones can be far off."}, "notes": ["The gradients are for atoms at rest. Vzz is the tensor's principal value of largest size. A coupling is the size of eQVzz/h, for the isotope's tabulated quadrupole moment Q (Stone, IAEA, INDC(NDS)-0833, 2021). A site's number counts its element's sites in the structure's order.", "Spin–orbit coupling is left out, which can move the gradients at and beside Sn. In our tests it moved some heavy elements' by next to nothing, and Bi's in Bi₂Se₃ by over half.", "At Ba1, Ba2, Sn1 and Sn2, a coarser mesh of k-points may change the gradient by up to a quarter, or by 0.04 × 10²¹ V/m² where it is small."], "caution": "Some of these results are doubtful; see the notes after them.", "structure": {"cell": {"a": 18.46, "b": 4.908, "c": 11.073, "beta": 125.04}, "sites": [["Ba", "2a", 0, 0, 0], ["Ba", "4i", 0.3029, 0, 0.3008], ["Mg", "2c", 0, 0, 0.5], ["Mg", "4i", 0.1586, 0, 0.4279], ["Mg", "4i", 0.3239, 0, 0.9774], ["Mg", "4i", 0.4951, 0, 0.696], ["Sn", "4i", 0.1265, 0, 0.8431], ["Sn", "4i", 0.346, 0, 0.7234]], "relaxed_in": "r²SCAN", "starting_structure": "a calculated one from the Alexandria database"}, "values": {"sites": {"Ba1": {"Vzz_1e21_V_per_m2": 2.12, "asymmetry": 0.78, "isotope": "137Ba", "quadrupole_coupling_size_MHz": 12.1, "highest_NQR_line_MHz": 6.63}, "Ba2": {"Vzz_1e21_V_per_m2": 6.71, "asymmetry": 0.38, "isotope": "137Ba", "quadrupole_coupling_size_MHz": 38.3, "highest_NQR_line_MHz": 19.6}, "Mg1": {"Vzz_1e21_V_per_m2": -0.52, "asymmetry": 0.73, "Vzz_axis": "along a (towards a neighbouring Mg)", "isotope": "25Mg", "quadrupole_coupling_size_MHz": 2.48, "highest_NQR_line_MHz": 0.687}, "Mg2": {"Vzz_1e21_V_per_m2": 0.83, "asymmetry": 0.27, "Vzz_axis": "at 89° to its shortest bond (to Sn)", "isotope": "25Mg", "quadrupole_coupling_size_MHz": 3.99, "highest_NQR_line_MHz": 1.18}, "Mg3": {"Vzz_1e21_V_per_m2": 0.34, "asymmetry": 0.4, "Vzz_axis": "at 83° to its shortest bond (to Sn)", "isotope": "25Mg", "quadrupole_coupling_size_MHz": 1.65, "highest_NQR_line_MHz": 0.48}, "Mg4": {"Vzz_1e21_V_per_m2": -0.55, "asymmetry": 0.05, "Vzz_axis": "along a (towards a neighbouring Sn)", "isotope": "25Mg", "quadrupole_coupling_size_MHz": 2.63, "highest_NQR_line_MHz": 0.789}, "Sn1": {"Vzz_1e21_V_per_m2": 12.0, "asymmetry": 0.83}, "Sn2": {"Vzz_1e21_V_per_m2": 8.1, "asymmetry": 0.69}}}, "ground_state": {"method": "r²SCAN", "program": "dft", "energy_above_hull_meV_per_atom": 46, "magnetic_order": "none"}, "notes_on_the_results": {"notes": ["Where the asymmetry is near 1, Vzz's sign and axis say little."]}, "run_times": {"this_property": ["r²SCAN single point with electric field gradients, 2 runs (14 atoms): 18 s (240 k-points) and 29 s (432 k-points) on 16 vCPUs (AMD EPYC)."]}}